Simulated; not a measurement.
{"formula": "AgGa2Al", "space_group": "P3m1", "property": "orbital make-up of the electronic states", "method": {"name": "r²SCAN, with Löwdin's projections of the states", "program": "our DFT code", "known_error": "In our tests on 61 crystals, our DFT code and VASP agreed within 0.05 eV on a centre and 1 point on a share nine times in ten, but another choice of orbitals often changes a share by 10 to 60% of itself, and typically moves a centre by 0.1 eV, or by 0.3 for an early metal's d and 0.7 for a metal's p."}, "notes": ["Our DFT code projects the states on free atoms' orbitals, made orthogonal by Löwdin's method, and our own script averages over energy, so counts and shares are approximate.", "A shell's centre is the mean energy of the middle 80% of its filled states, over all its element's atoms, and its marks are the means around their 10% and 90% points. Its count includes its share of the bonds, so a formally empty shell has one too.", "Energies are from the Fermi level, and states are counted down to −12 eV, or −17 for Ga 4s, Ga 4p and Al 3p. A shell may have gaps between its marks, so its centre is a mean and needn't be a level. Weight in a distant band can pull a mark far out, and the centre too.", "Densities of states are of both spins, and are converged to about 5%, except beside narrow peaks and in dips. Those at the Fermi level are averaged over about 0.1 eV, so beside a steep edge they take in its tail.", "The rest of the states lies in shells that aren't named, such as most elements' outer s, or in no orbital, as between the atoms. Most metals' empty p shells aren't projected on, so their neighbours' counts and shares take in part of that weight."], "values": {"filled_shells": {"Ag 4d": {"electrons_per_atom": 9.8, "centre_eV": -5.11, "lower_mark_eV": -6.2, "upper_mark_eV": -3.9}, "Ga 4s": {"electrons_per_atom": 1.3, "centre_eV": -5.5, "lower_mark_eV": -10.0, "upper_mark_eV": -1.0}, "Ga 4p": {"electrons_per_atom": 2.0, "centre_eV": -4.15, "lower_mark_eV": -8.8, "upper_mark_eV": -0.7}, "Al 3p": {"electrons_per_atom": 1.9, "centre_eV": -4.78, "lower_mark_eV": -9.6, "upper_mark_eV": -0.8}}, "states_at_the_fermi_level_per_eV_per_atom": 0.37, "mean_states_per_eV_per_atom_in_ranges_from_the_fermi_level": {"−1.5 to 0 eV": 0.35, "−0.3 to 0 eV": 0.38, "0 to 0.3 eV": 0.4, "0 to 1.5 eV": 0.32}, "shares_at_the_fermi_level_percent": {"Ga 4p": 43, "Al 3p": 17, "Ga 4s": 14, "Ag 4d": 4, "the rest": 21}, "states_at_the_fermi_level_per_eV_per_atom_of_its_element": {"Ag 4d": 0.067, "Ga 4s": 0.11, "Ga 4p": 0.32, "Al 3p": 0.25}}, "structure": {"cell": {"a": 2.926, "c": 9.362}, "sites": [["Ag", "1a", 0, 0, 0], ["Ga", "1a", 0, 0, 0.2816], ["Ga", "1b", "1/3", "2/3", 0.7612], ["Al", "1c", "2/3", "1/3", 0.5217]], "relaxed_in": "r²SCAN", "starting_structure": "a calculated one from the Alexandria database"}, "ground_state": {"method": "r²SCAN", "program": "our DFT code", "energy_above_hull_meV_per_atom": 118, "magnetic_order": "none"}, "notes_on_the_results": {"notes": ["Within 1.5 eV of the Fermi level the density of states, per eV and atom and averaged over about 0.1 eV, is highest (0.40) at +0.15 eV. Within 1.5 eV of the Fermi level it is lowest (0.26) at +0.95 eV."]}, "run_times": {"this_property": ["Our DFT code, r²SCAN single point with density of states (4 atoms, 784 k-points, 4,732-point k-mesh for the density of states): 38 s on 4 vCPUs (Intel Xeon)."]}}